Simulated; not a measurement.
{"formula": "Al2SbAs", "space_group": "I-42d", "property": "Mössbauer parameters", "of": {"nucleus": "121Sb"}, "method": {"name": "r²SCAN+rVV10", "program": "dft", "known_error": "In our tests its isomer shifts missed 16 measured ones by 0.5 mm/s on average, and its quadrupole couplings missed 83 measured ones of various elements, three of them Sb's, by 10% in the median."}, "notes": ["The parameters are for atoms at rest. Velocities are for the γ ray of 37.13 keV. The coupling is eQVzz, for the ground level's tabulated quadrupole moment Q of −543 mb (Stone, IAEA, INDC(NDS)-0833, 2021).", "The isomer shift is against InSb, from the density at the nucleus by a straight line that is fitted to the measured shifts of 16 sites. In our tests that line put InSb itself at +0.47 mm/s, and not at zero. How well it ranks similar crystals hasn't been tested.", "Spin–orbit coupling is left out, which can move the gradients at and beside Sb. In our tests it moved some heavy elements' by next to nothing, and Bi's in Bi₂Se₃ by over half.", "The remaining notes are on the crystal's structure and ground state.", "The gap in r²SCAN+rVV10 is typically 20 to 30% too narrow, by our tests.", "With spin–orbit coupling a gap in r²SCAN+rVV10 is usually too narrow, so it needn't be nearer the real one than the gap without."], "structure": {"cell": {"a": 5.914, "c": 11.784}, "sites": [["Al", "8d", 0.2763, 0.25, 0.125], ["Sb", "4a", 0, 0, 0], ["As", "4b", 0, 0, 0.5]], "relaxed_in": "r²SCAN+rVV10", "starting_structure": "a calculated one from the Alexandria database"}, "values": {"sites": {"Sb": {"isomer_shift_mm_per_s": 1.56, "quadrupole_coupling_mm_per_s": 0.51, "Vzz_1e21_V_per_m2": -1.16, "asymmetry": 0, "Vzz_axis": "along c"}}}, "ground_state": {"method": "r²SCAN+rVV10", "program": "dft", "energy_above_hull_meV_per_atom": 18, "magnetic_order": "none"}, "notes_on_the_results": {"notes": ["By Löwdin's projections, Sb's valence shell holds 1.40 s and 3.67 p electrons, of which the p orbital along the axis of Vzz holds 1.23 electrons, and the two across it 1.22 each on average. These counts move charge from anions to cations, so they compare only between sites with like neighbours, and to about 0.03 electron. In our tests an imbalance of under 0.2 electron followed the gradient poorly. In a few test crystals an s electron was worth about −19 mm/s of shift, and a p electron +1."]}, "run_times": {"this_property": ["r²SCAN+rVV10 single point with electric field gradients (8 atoms, 200 k-points): 19 s on 4 vCPUs (AMD EPYC).", "r²SCAN+rVV10 single point (8 atoms, 200 k-points): 20 s on 4 vCPUs (AMD EPYC).", "Together these used 2.6 vCPU-minutes."]}}